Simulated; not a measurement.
{"formula": "Y4N2Te2S", "space_group": "C2/m", "property": "band gap", "method": {"name": "HSE06, without phonons or spin–orbit coupling, but for the values that name the coupling", "program": "dft", "known_error": "In our tests on 150 semiconductors to which it gave 1 to 4 eV, HSE06 missed the measured gap by 0.3 eV on average, and was up to about 1 eV too narrow in ionic ones."}, "notes": ["HSE06's band edges were sought on its k-mesh, at points where the ground state's bands lie at or near their edges, and where its own levels pointed to a narrower gap. So a place that symmetry doesn't fix is usually taken from those bands, and is only rough.", "The change that spin–orbit coupling makes to the gap is from HSE06 made self-consistent with it.", "In our tests on 16 gaps under 4 eV, HSE06 with the coupling was 0.2 eV narrower than measured on average, and it can be 1 eV narrower in an ionic crystal.", "Coordinates of k are in the reciprocal axes of the conventional cell."], "values": {"band_gap_eV": 1.58, "gap_type": "indirect", "valence_top_at": "zone-boundary point k = (0, 0, 0.5)", "conduction_bottom_at": "near k = (0.6, 0, −0.8)", "least_direct_gap_eV": 1.78, "least_direct_gap_at": "near k = (0.33, 0, −0.67)", "band_gap_with_spin_orbit_eV": 1.51, "least_direct_gap_with_spin_orbit_eV": 1.73}, "structure": {"cell": {"a": 13.88, "b": 4.023, "c": 10.491, "beta": 131.75}, "sites": [["Y", "4i", 0.2406, 0, 0.3623], ["Y", "4i", 0.4493, 0, 0.1405], ["N", "4i", 0.3482, 0, 0.6412], ["Te", "4i", 0.1548, 0, 0.7596], ["S", "2a", 0, 0, 0]], "relaxed_in": "r²SCAN", "starting_structure": "a calculated one, made by putting other elements into a structure from the Materials Project or the Crystallography Open Database and relaxing it with the learned potential PET-OMat"}, "ground_state": {"method": "r²SCAN", "program": "dft", "energy_above_hull_meV_per_atom": 2, "band_gap_eV": 1.17, "band_gap_with_spin_orbit_eV": 1.12, "magnetic_order": "none"}, "notes_on_the_results": {"notes": ["At their nearest, the two edges' k-points lie 0.27 Å⁻¹ apart."]}, "run_times": {"this_property": ["HSE06 single point with band energies, 2 runs (9 atoms): 15 s (24 k-points, bands at 2 k-points) and 29 s (81 k-points, bands at 8 k-points) on 16 vCPUs (AMD EPYC).", "HSE06+SOC single point with band energies (9 atoms, 24 k-points, bands at 2 k-points): 92 s on 16 vCPUs (AMD EPYC).", "Together these used 36 vCPU-minutes."]}}